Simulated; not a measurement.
{"formula": "Al8SbAs7", "space_group": "F-43m", "property": "band gap under pressure", "method": {"name": "r²SCAN, from cells of slightly less and more volume with the shape and atoms relaxed, at 0 K", "program": "dft", "known_error": "In our tests of r²SCAN on nine mostly stiff crystals without moments, the gap's dE/d ln V was on average 1.0 eV from the measured one and its dE/dP 7 meV per GPa, though a soft crystal's error per GPa can be many times that."}, "notes": ["The slopes leave out spin–orbit coupling, which can change them.", "The remaining notes are on the crystal's structure and ground state.", "The gap in r²SCAN is typically 20 to 30% too narrow, by our tests.", "With spin–orbit coupling a gap in r²SCAN is usually too narrow, so it needn't be nearer the real one than the gap without."], "structure": {"cell": {"a": 11.485}, "sites": [["Al", "16e", 0.13, 0.13, 0.13], ["Al", "16e", 0.6246, 0.6246, 0.6246], ["Sb", "4a", 0, 0, 0], ["As", "4b", 0.5, 0.5, 0.5], ["As", "24g", 0.5004, 0.25, 0.25]], "relaxed_in": "r²SCAN", "starting_structure": "an ordered model of a disordered alloy, made by putting other elements into a structure from the Materials Project or the Crystallography Open Database and relaxing it with the learned potential PET-OMat"}, "values": {"gap_slope_with_pressure_meV_per_GPa": -20.7, "gap_slope_with_log_volume_eV": 1.49, "least_direct_gap_slope_with_log_volume_eV": null, "hydrostatic_bulk_modulus_GPa": 72.3}, "ground_state": {"method": "r²SCAN", "program": "dft", "energy_above_hull_meV_per_atom": 20, "band_gap_eV": 1.38, "band_gap_with_spin_orbit_eV": 1.26, "magnetic_order": "none"}, "notes_on_the_results": {"notes": ["With 2% less and more volume (steps of 0.02 in ln V), and the shape and atoms relaxed, the pressure changes by +1.51 and −1.38 GPa, which is a bulk modulus of 72.3 GPa.", "The r²SCAN gap changes by −32 meV when squeezed and by +28 meV when stretched, so dE/d ln V is 1.49 eV and dE/dP is −20.7 meV per GPa.", "The least direct gap is given no slope, since the cell folds the bands of a smaller one."]}, "run_times": {"this_property": ["r²SCAN relaxation in a fixed cell, 3 runs (16 atoms, 5×5×5 k-mesh): from 9 s to 11 s (both of those: 3 steps) on 16 vCPUs (AMD EPYC), summing to 31 s.", "r²SCAN single point with band energies, 3 runs (16 atoms, 3×3×3 k-mesh, bands at 8 k-points): 10 to 11 s each on 4 vCPUs (AMD EPYC), summing to 31 s.", "Together these used 10 vCPU-minutes."]}}